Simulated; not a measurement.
{"formula": "ScGaSi", "space_group": "C2/m", "property": "optical response and colour of a metal", "method": {"name": "r²SCAN", "program": "dft", "known_error": "In our tests on 21 metals, its reflectance near 633 nm missed the measured one by 4 percentage points in the median, but by 19 to 28 in copper, TiN and AuAl₂, and in an earlier test by 38 in VN."}, "notes": ["The spectrum is that of independent particles, without local fields or spin–orbit coupling. The free electrons' damping isn't calculated, but taken as 0.1 eV. The transitions between bands are smeared by 0.1 eV, and their lifetimes, which would smooth peaks and dips, are left out.", "A reflectance is a flat surface's at normal incidence, and the colour is that of its mirror reflection in daylight. They and ε are means over polarisations. The film is free-standing and has that mean ε, and the sunlight is AM1.5G. The sphere is far smaller than the wavelength, and a value for a range is a mean over photon energy.", "The lowest plasmon is taken as the first energy at which ε₁ rises through zero with an ε₂ under 2, or under 5 if that zero is sharp. The strongest peak of energy loss can lie far higher. Over 8 eV ε₁ often grazes zero, so the plasmon can be many eV wide, and another zero could have counted. Its energy hasn't been tested against measurement."], "values": {"unscreened_plasma_energy_of_free_electrons_eV": 3.43, "least_unscreened_plasma_energy_over_polarisations_eV": 3.1, "polarisation_of_plasmon_and_onset": "in the direction in which the crystal conducts best", "lowest_plasmon_eV": 15.5, "interband_onset_eV": null, "reflectance_percent": {"450 nm": 53, "550 nm": 55, "633 nm": 56, "650 nm": 57}, "permittivity_at_633_nm": {"ε1": -0.86, "ε2": 24}, "interband_ε2": {"0.5 eV": 71, "0.75 eV": 56, "1 eV": 51, "1.25 eV": 38, "1.5 eV": 29, "2 eV": 24, "3 eV": 18, "5 eV": 12}, "plasmonic_quality_−ε1/ε2_at_633_nm": 0.04, "colour_CIELAB": {"L*": 79, "a*": 1, "b*": 2, "C*": 2}, "sunlight_absorbed_by_an_opaque_piece_percent": 40, "daylight_through_a_10_nm_film_percent": 20, "width_of_hyperbolic_range_eV": 0.0, "absorption_of_a_small_sphere_in_water_um2_per_um3": {"400 to 700 nm": 12, "700 to 1350 nm": 4.3}, "mean_interband_ε2_from_800_to_2500_nm": 48}, "structure": {"cell": {"a": 10.093, "b": 3.946, "c": 6.466, "beta": 127.92}, "sites": [["Sc", "4i", 0.0726, 0, 0.3281], ["Ga", "4i", 0.3447, 0, 0.9058], ["Si", "4i", 0.3519, 0, 0.3113]], "relaxed_in": "r²SCAN", "starting_structure": "a calculated one from the Alexandria database"}, "ground_state": {"method": "r²SCAN", "program": "dft", "energy_above_hull_meV_per_atom": 47, "magnetic_order": "none"}, "notes_on_the_results": {"notes": ["The free electrons' plasma energy is 3.43 eV (4.0 nearly perpendicular to the bc plane, 3.2 along b and 3.1 at 7° from c). The plasmon is given for light polarised in the direction in which the crystal conducts best. That polarisation's ε₁ first rises through zero at 1.60 eV, but with an ε₂ of 38 that is too damped to count as a plasmon. The lowest zero that is sharp, or has little loss, is the plasmon at 15.50 eV.", "For light polarised in the direction in which the crystal conducts best, the ε₂ of the transitions between bands is already over 1 at 0.3 eV, the lowest energy that is looked at, so no onset is given. A clear window, in which it stays under 1 just above the plasmon, is looked for only where the plasmon lies under 5 eV.", "At 633 nm, by axis, ε is −8.0 + 31i at 24° from a, −0.45 + 21i along b and 5.9 + 21i at 14° from c. Depending on the polarisation, the reflectance runs from 50 to 65%, a contrast of 15 points.", "The absorption of a small sphere of it in water has no strong, clear peak between 0.5 and 5 eV, but rises to 44 μm² per μm³ by 5 eV. The sphere's plasmon needs ε₁ near −3.5 and a small ε₂.", "From 1.36 eV to 3.88 eV, ε₁ is negative for one polarisation and positive for another, and that is the widest of several such stretches. But to count as hyperbolic it has to be larger in size than ε₂ in both, and no such range is 0.05 eV wide. Within that stretch it comes nearest at 2.63 eV, where ε is −9.1 + 20i nearly perpendicular to the bc plane and 8.0 + 17i at 7° from c."]}, "run_times": {"this_property": ["r²SCAN single point with independent-particle optics (6 atoms, 648 k-points, 324-point k-mesh for the optics, 70 bands, k·p interpolation between the k-points): 69 s on 4 vCPUs (AMD EPYC)."]}}